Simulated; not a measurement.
{"formula": "Ru4Rh7Pt", "space_group": "P-1", "property": "relaxed structure and formation energy", "method": {"name": "r²SCAN", "program": "dft", "known_error": "On alloys and other crystals with few anions or none in our tests, it missed measured formation enthalpies by 0.05 eV per atom and volumes by 1.5% on average. Its competing phases and elements may have used any of our builds. Put on one zero, their energies agreed within 0.13 meV per atom in nine of ten, but about one magnetic run in fifty ended in another state."}, "notes": ["A learned potential took the relaxation's first steps, and DFT finished it. No distortion of lower symmetry was looked for, except any that an order of spins or orbitals brings, so the crystal may be unstable against one.", "The values with spin–orbit coupling rest on a further run, with no atom moved. All the others leave it out.", "The hull is built from a list of measured and predicted phases of these elements, in the same method. Most of those were relaxed by a learned potential and then loosely by DFT, which in a few left the potential's cell as it was.", "In our tests the cohesive energies of 22 transition metals missed by 0.4 eV per atom on average, and a compound carries its elements' errors in proportion.", "The states at the Fermi level are averaged over about 0.1 eV.", "A label such as Ru1 counts that element's sites, in the structure's order.", "The formation energy is relative to hcp Ru, fcc Rh and fcc Pt.", "Our list of phases has no other structure of this formula, so none was compared."], "values": {"formation_energy_eV_per_atom": 0.015, "energy_above_hull_meV_per_atom": 33, "cohesive_energy_eV_per_atom": 5.73, "band_gap_eV": 0.0, "states_at_fermi_level_per_eV_per_atom": 1.14, "unenhanced_sommerfeld_coefficient_mJ_per_K2_per_mol_of_atoms": 2.68, "density_g_per_cm3": 13.26, "volume_Å3_per_atom": 13.77, "magnetic_order": "none", "formation_energy_with_spin_orbit_eV_per_atom": 0.014, "band_gap_with_spin_orbit_eV": 0.0, "states_at_fermi_level_with_spin_orbit_per_eV_per_atom": 1.14, "dimensions_of_bonding": 3, "is_polar": false, "nearest_neighbours_Å": {"Ru–Rh": 2.61, "Rh–Rh": 2.62, "Rh–Pt": 2.68}, "neighbours": {"Ru1": "8 Rh at 2.61 to 2.73 Å, 3 Ru (1 at 2.63, 1 at 2.66 and 1 at 2.69 Å) and 1 Pt at 2.74 Å [cuboctahedron]", "Ru2": "9 Rh at 2.64 to 2.71 Å and 3 Ru (1 at 2.66, 1 at 2.68 and 1 at 2.69 Å) [cuboctahedron]", "Rh1": "6 Rh (2 at 2.66, 2 at 2.70 and 2 at 2.72 Å), 2 Pt at 2.69 Å and 4 Ru (2 at 2.70 and 2 at 2.72 Å) [cuboctahedron]", "Rh2 and Rh3": "6 Ru at 2.61 to 2.73 Å, 5 Rh at 2.62 to 2.75 Å and 1 Pt at 2.72 to 2.74 Å [cuboctahedron]", "Rh4": "7 Rh at 2.64 to 2.75 Å, 2 Pt at 2.68 and 2.72 Å and 3 Ru (2 at 2.69 and 1 at 2.70 Å) [cuboctahedron]", "Pt": "10 Rh at 2.68 to 2.74 Å and 2 Ru at 2.74 Å [cuboctahedron]"}, "lowest_mixture_of_other_formulas": [{"formula": "RuRh", "space_group": "P-3m1", "share_of_atoms": 0.452, "formation_energy_eV_per_atom": -0.008, "structure_is_from": "Alexandria"}, {"formula": "RuRh2Pt", "space_group": "P4/mmm", "share_of_atoms": 0.333, "formation_energy_eV_per_atom": -0.04, "structure_is_from": "our own calculations"}, {"formula": "RuRh8", "space_group": "I4/mmm", "share_of_atoms": 0.214, "formation_energy_eV_per_atom": -0.002, "structure_is_from": "Alexandria"}], "energy_above_that_mixture_meV_per_atom": 33}, "structure": {"cell": {"a": 4.658, "b": 5.383, "c": 7.116, "alpha": 79.02, "beta": 71.02, "gamma": 89.99}, "sites": [["Ru", "2i", 0.0018, 0.6691, 0.3393], ["Ru", "2i", 0.5004, 0.9141, 0.3352], ["Rh", "1a", 0, 0, 0], ["Rh", "2i", 0.0051, 0.836, 0.6604], ["Rh", "2i", 0.4938, 0.4149, 0.3398], ["Rh", "2i", 0.4947, 0.7547, 0.0004], ["Pt", "1c", 0, 0.5, 0]], "relaxed_in": "r²SCAN", "before_relaxation": {"source": "a calculated one from the Alexandria database", "space_group": "P-1", "cell": {"a": 4.707, "b": 5.439, "c": 7.184, "alpha": 79.05, "beta": 71.04, "gamma": 89.99}, "sites": [["Ru", "2i", 0.0008, 0.6692, 0.339], ["Ru", "2i", 0.4998, 0.9141, 0.3351], ["Rh", "1a", 0, 0, 0], ["Rh", "2i", 0.0059, 0.8358, 0.6607], ["Rh", "2i", 0.4933, 0.4154, 0.3395], ["Rh", "2i", 0.4954, 0.7546, 0.0002], ["Pt", "1c", 0, 0.5, 0]]}}, "notes_on_the_results": {"notes": ["No lower state came from starting with parallel or opposed spins."]}, "run_times": {"relaxation_and_ground_state": ["The learned potential PET-MAD, first guess at the structure, which DFT may not use (12 atoms): 12 s on 4 vCPUs (AMD EPYC).", "r²SCAN single point (12 atoms, 60 k-points, spin-polarised): 78 s on 4 vCPUs (Intel Xeon).", "r²SCAN single point, 21 runs: from 12 s (12 atoms, 240 k-points, light settings) to 82 s (24 atoms, 120 k-points, spin-polarised, light settings) on 16 vCPUs (Intel Xeon), summing to 12 min.", "r²SCAN relaxation, 2 runs (12 atoms): 29 s (240 k-points, 5 steps) and 55 s (540 k-points, 4 steps) on 16 vCPUs (Intel Xeon).", "r²SCAN single point with band energies (12 atoms, 280 k-points, bands at 580 k-points): 31 s on 16 vCPUs (Intel Xeon).", "r²SCAN single point with density of states (12 atoms, 128 k-points, 1,024-point k-mesh for the density of states): 21 s on 16 vCPUs (Intel Xeon).", "r²SCAN+SOC single point with density of states (12 atoms, 128 k-points, 1,024-point k-mesh for the density of states): 2.1 min on 16 vCPUs (Intel Xeon).", "Together these used 4.5 vCPU-hours."]}}